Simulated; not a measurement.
{"formula": "BaCoWO6", "space_group": "C2", "property": "band gap", "method": {"name": "HSE06, without phonons or spin–orbit coupling, but for the values that name the coupling", "program": "dft", "known_error": "In our tests on 44 magnetic insulators of 3d metals, HSE06 missed the measured gap, mostly an edge of absorption, by 0.7 eV on average, and was usually too wide."}, "notes": ["Whether the gap is direct is judged in the zone of the magnetic cell, which is twice as large as the crystal's primitive cell and folds its bands.", "Excitations within a partly filled d shell can absorb light far below this gap.", "That is with the moments along c, and is only an estimate, since a magnet's band edges may be other states in the two methods.", "The remaining notes are on the crystal's structure and ground state.", "The crystal's structure is within 0.1 Å of space group P312.", "r²SCAN+U can choose the wrong magnetic order, or give one to a crystal that really has none.", "With a U, an order of the d orbitals can distort a crystal far more than it really does."], "caution": "The crystal's structure or ground state is in some doubt; see the notes after the results.", "structure": {"cell": {"a": 5.112, "b": 8.775, "c": 5.726, "beta": 90.57}, "sites": [["Ba", "2a", 0, 0, 0], ["Co", "2b", 0, 0.6695, 0.5], ["W", "2b", 0, 0.3329, 0.5], ["O", "4c", 0.1028, 0.5031, 0.6887], ["O", "4c", 0.193, 0.8013, 0.6874], ["O", "4c", 0.2008, 0.1967, 0.6892]], "relaxed_in": "r²SCAN+U (U = 2.3 eV on Co and 3 eV on W)", "starting_structure": "a calculated one from the Alexandria database"}, "values": {"band_gap_eV": 3.11, "gap_type": "indirect", "least_direct_gap_eV": 3.19, "band_gap_with_spin_orbit_eV": 3.1, "sizes_of_the_largest_moments_within_atomic_spheres_μB": {"Co": 1.0}}, "ground_state": {"method": "r²SCAN+U", "program": "dft", "energy_above_hull_meV_per_atom": 121, "band_gap_eV": 1.98, "band_gap_with_spin_orbit_eV": 1.97, "magnetic_order": "antiferromagnetic"}, "notes_on_the_results": {"notes": ["The gap with spin–orbit coupling is HSE06's, less the 0.01 eV that the coupling takes from the gap in r²SCAN+U on this structure.", "The remaining notes are on the crystal's structure and ground state.", "The crystal's relaxation began in space group P312 with 9 atoms in the primitive cell, and didn't keep that symmetry."]}, "run_times": {"this_property": ["HSE06 single point with band energies (18 atoms, 36 k-points, bands at 4 k-points, spin-polarised): 75 s on 16 vCPUs (AMD EPYC)."]}}